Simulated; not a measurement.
{"formula": "CdIn2S4", "space_group": "Fd-3m", "property": "the gap and the moments in a hybrid functional", "method": {"name": "a hybrid functional, starting from the crystal as relaxed in r²SCAN", "program": "dft", "settings": {"hybrid": "PBE0"}, "run_in": "PBE0", "as_run": ["The DFT code calculated the crystal as relaxed in r²SCAN, with no atom moved, in PBE0, which has 25% exact exchange at every range, with the rest of exchange and correlation from PBE."], "in_general": "Bands and any moments are made self-consistent in the hybrid from the ground state's magnetic order, with atoms held and without spin–orbit coupling. The less a crystal screens, the more exact exchange it needs. In our tests against 125 nonmagnetic solids' measured gaps, HSE06 was mostly nearer where PBE0 gave under 5 eV, which averaged 0.5 too wide. PBE0 was nearer above. Beyond 6.5 eV both fell short. The DFT code gives the levels and the moments, and our own scripts find the band edges among them.", "caveats": ["It is calculated as a normal spinel, with all the Cd on the tetrahedral sites. Real samples can be partly inverted."]}, "notes": ["The DFT code calculated the crystal as relaxed in r²SCAN, with no atom moved, in PBE0, which has 25% exact exchange at every range, with the rest of exchange and correlation from PBE."], "structure": {"origin_choice": 2, "cell": {"a": 10.918}, "sites": [["Cd", "8a", 0.125, 0.125, 0.125], ["In", "16d", 0.5, 0.5, 0.5], ["S", "32e", 0.2595, 0.2595, 0.2595]], "relaxed_in": "r²SCAN", "starting_structure": "a measured one from the Crystallography Open Database"}, "values": {"band_gap_by_PBE0_in_eV": 2.86}, "notes_on_the_results": {"notes": ["Band gap (PBE0): 2.86 eV, indirect, from a point near k = (0.6, 0.6, 0) to Γ. The least direct gap is 3.00 eV, at Γ. r²SCAN's own gap is 1.77 eV, and its least direct gap is 1.89 eV. Here k is in the reciprocal axes of the conventional cell."]}, "run_times": {"this_calculation": ["PBE0 single point with band energies (14 atoms, 3×3×3 k-mesh, bands at 4 k-points): 53 s on 16 vCPUs (Intel Xeon)."]}}